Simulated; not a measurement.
{"material": "amorphous Co₇₅B₂₀Ti₅", "nominal_atomic_percent": {"B": 20.0, "Co": 75.0, "Ti": 5.0}, "how_its_cells_were_made": "The learned potential PET-OMat-S 1.0 cooled 4 melts of about 100 atoms (starting temperature 2300 to 2700 K) at 64 to 74 K/ps, with its pressure corrected to DFT's, to 45% of their starting temperature, and then to 300 K in a few ps. VASP, in r²SCAN at one k-point, with collinear spin from a ferromagnetic start, then relaxed each glass's atoms and volume at 0 K. So fast a quench leaves more disorder than a real glass has, and the composition may really crystallise or unmix.", "cell": "Number 3 of 4. One cell's values scatter about the glass's.", "atoms_in_the_cell": {"B": 20, "Co": 74, "Ti": 5}, "structure": {"method": "A learned potential's quench, relaxed in r²SCAN by VASP.", "cubic_cell_side_angstrom": 9.941, "positions_angstrom": {"B": [[2.86, 6.19, 3.0], [8.26, 2.58, 9.58], [1.97, 2.37, 8.06], [4.64, 5.34, 8.17], [6.96, 2.02, 3.45], [3.32, 2.88, 6.96], [5.31, 7.97, 8.08], [7.78, 6.12, 7.76], [7.82, 0.87, 0.52], [4.51, 6.94, 5.48], [0.07, 8.87, 3.54], [5.01, 0.41, 0.19], [9.38, 3.49, 6.23], [3.18, 4.15, 0.63], [0.37, 7.45, 4.86], [7.31, 8.56, 5.18], [8.3, 7.63, 1.51], [9.68, 9.24, 7.74], [6.08, 1.79, 7.62], [4.98, 7.49, 1.36]], "Co": [[0.0, 2.77, 8.37], [6.32, 2.07, 9.63], [7.75, 2.77, 7.22], [9.23, 8.87, 5.74], [8.52, 7.54, 3.62], [5.49, 3.15, 2.53], [2.04, 4.86, 4.29], [1.78, 8.11, 9.02], [8.1, 6.4, 9.81], [6.45, 6.76, 4.65], [4.37, 5.47, 1.7], [1.08, 5.28, 9.04], [4.45, 7.46, 3.38], [3.4, 9.59, 7.78], [2.67, 0.16, 0.26], [9.1, 8.9, 9.76], [9.77, 1.18, 3.09], [8.48, 9.55, 1.97], [4.36, 9.48, 1.98], [9.63, 7.24, 8.1], [3.54, 5.16, 6.32], [8.47, 6.68, 5.94], [0.37, 6.91, 0.59], [2.42, 8.88, 3.21], [7.31, 4.66, 5.87], [2.31, 1.21, 6.4], [1.93, 1.27, 2.17], [4.69, 1.18, 6.33], [0.93, 6.94, 2.98], [8.56, 2.69, 4.57], [1.7, 5.18, 1.53], [6.29, 0.87, 1.88], [1.08, 0.57, 8.55], [6.93, 4.45, 1.02], [6.63, 8.64, 0.52], [2.95, 3.45, 2.65], [5.49, 8.63, 6.11], [3.45, 9.21, 5.3], [7.23, 4.47, 3.5], [7.98, 0.26, 4.12], [2.53, 7.08, 4.89], [5.59, 0.47, 4.23], [5.73, 6.45, 9.6], [6.47, 8.65, 3.01], [4.26, 8.44, 9.65], [3.25, 6.15, 9.53], [1.43, 3.65, 6.48], [1.29, 2.53, 4.37], [1.48, 8.76, 6.68], [2.8, 7.53, 1.41], [8.29, 0.8, 8.49], [9.24, 4.86, 7.59], [7.12, 0.57, 6.24], [6.98, 4.52, 8.61], [8.94, 5.59, 2.06], [3.99, 1.84, 8.67], [6.64, 6.5, 2.12], [4.96, 3.98, 9.79], [5.89, 6.33, 7.01], [0.87, 9.13, 1.48], [4.08, 1.98, 1.14], [1.84, 2.72, 0.2], [2.97, 4.12, 8.45], [3.56, 7.3, 7.32], [8.02, 2.58, 1.85], [9.82, 1.4, 0.61], [0.35, 3.4, 2.41], [3.48, 1.19, 3.82], [9.4, 4.13, 0.3], [5.76, 9.93, 8.34], [6.14, 2.69, 5.14], [3.64, 3.07, 5.05], [1.23, 0.17, 4.62], [5.22, 3.61, 7.2]], "Ti": [[9.71, 1.22, 6.33], [9.6, 5.08, 4.47], [4.81, 5.0, 4.16], [1.28, 6.15, 6.71], [7.51, 8.4, 7.71]]}}, "density": {"method": "The volume that VASP's r²SCAN gave after the learned potential's quench.", "known_error": "Against 31 measured amorphous metals it was 3% high on average, and its root-mean-square error in a change was 9%.", "g_per_cm3": 8.14}}